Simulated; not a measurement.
{"formula": "Zn4InGaO7", "space_group": "P6_3/mmc", "property": "core-level shift in X-ray photoemission", "of": {"line": "Zn 2p", "reference": "zinc, in space group 194"}, "method": {"name": "r²SCAN without spin–orbit coupling, with a core electron taken out of one atom in a supercell of 234 atoms, and the valence electrons relaxed (ΔSCF). Our own script subtracts the reference crystal's result", "program": "VASP 6.6.1, with our DFT code and pydefect 0.10.1 for a charged supercell's images", "known_error": "In our tests on 16 lines of oxides with a gap, 11 shifts were 0.4 to 1.5 eV above the measured ones, by 1.1 on average, and the others, which were Ti's and those of the narrow-gap Bi₂O₂Se, were up to 0.8 below them."}, "notes": ["The hole leaves the supercell charged. The screening part includes a correction of +0.03 eV for its periodic images, with the electrons' permittivity of 4.1 to 4.2 that our DFT code gives in r²SCAN.", "Counted from the valence band's top, as the known error's measurements of such crystals are too, a shift tells as much of that top as of the atom's charge. Counted from the Fermi level, as most spectra are, the line would lie higher by up to that top's real distance from the conduction band. The top is r²SCAN's, whose error differs between kinds of state, so a small shift between two crystals with unlike tops may be the functional's.", "The sites of Zn are numbered as the structure lists them, and a value without a site is the mean over its atoms.", "A positive shift is a higher binding energy than the reference's. The initial-state part is from the level's depth in the ground state, and the screening part is positive where the hole is screened less well than in the reference. Satellites, vibrations and surfaces are left out.", "The level's depth is from the crystal's own cell, and the screening part from two runs of the supercell with the same settings, with the hole and without. There the hole's atom is a species of its own, and the others may have softer PAW files.", "The reference was calculated at its measured structure.", "The remaining notes are on the crystal's structure and ground state.", "The gap of an oxide of Zn, Cd, In or tetravalent Sn in r²SCAN is often half the real one."], "structure": {"cell": {"a": 3.279, "c": 32.833}, "sites": [["Zn", "4e", 0, 0, 0.1713], ["Zn", "4f", "1/3", "2/3", 0.0928], ["In", "2a", 0, 0, 0], ["Ga", "2c", "1/3", "2/3", 0.25], ["O", "2b", 0, 0, 0.25], ["O", "4e", 0, 0, 0.1114], ["O", "4f", "1/3", "2/3", 0.0331], ["O", "4f", "1/3", "2/3", 0.19]], "relaxed_in": "r²SCAN", "starting_structure": "a calculated one from the Materials Project"}, "values": {"binding_energy_from_the_valence_band_top_eV": 1019.74, "binding_energy_shift_eV": -2.06, "initial_state_part_eV": -4.18, "screening_part_eV": 2.12, "binding_energy_from_the_valence_band_top_by_site_eV": {"Zn1": 1019.79, "Zn2": 1019.69}, "binding_energy_shift_by_site_eV": {"Zn1": -2.01, "Zn2": -2.11}, "initial_state_part_by_site_eV": {"Zn1": -4.14, "Zn2": -4.22}, "screening_part_by_site_eV": {"Zn1": 2.13, "Zn2": 2.11}, "counted_from": "the valence band's top", "reference_counted_from": "the Fermi level"}, "ground_state": {"method": "r²SCAN", "program": "our DFT code", "energy_above_hull_meV_per_atom": 13, "magnetic_order": "none"}, "run_times": {"this_property": ["Our DFT code, r²SCAN DFPT permittivity and Born charges with their ground state (26 atoms, 81 k-points, further k-points of its own for the field's response): 1.8 min on 16 vCPUs (AMD EPYC).", "pydefect, image-charge correction: 2 s on 4 vCPUs (AMD EPYC).", "Its runs, timed or not, include those on its reference."]}}